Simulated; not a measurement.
{"formula": "Ta3Nb2Pt", "space_group": "P4/mmm", "property": "optical response and colour of a metal", "method": {"name": "r²SCAN", "program": "dft", "known_error": "In our tests on 21 metals, its reflectance near 633 nm missed the measured one by 4 percentage points in the median, but by 19 to 28 in copper, TiN and AuAl₂, and in an earlier test by 38 in VN."}, "notes": ["The spectrum is that of independent particles, without local fields or spin–orbit coupling. The free electrons' damping isn't calculated, but taken as 0.1 eV. The transitions between bands are smeared by 0.1 eV, and their lifetimes, which would smooth peaks and dips, are left out.", "A reflectance is a flat surface's at normal incidence, and the colour is that of its mirror reflection in daylight. They and ε are means over polarisations. The film is free-standing and has that mean ε, and the sunlight is AM1.5G. The sphere is far smaller than the wavelength, and a value for a range is a mean over photon energy.", "The lowest plasmon is taken as the first energy at which ε₁ rises through zero with an ε₂ under 2, or under 5 if that zero is sharp. The strongest peak of energy loss can lie far higher. Over 8 eV ε₁ often grazes zero, so the plasmon can be many eV wide, and another zero could have counted. Its energy hasn't been tested against measurement."], "structure": {"cell": {"a": 3.313, "c": 9.57}, "sites": [["Ta", "1a", 0, 0, 0], ["Ta", "2g", 0, 0, 0.3354], ["Nb", "2h", 0.5, 0.5, 0.1714], ["Pt", "1d", 0.5, 0.5, 0.5]], "relaxed_in": "r²SCAN", "starting_structure": "a calculated one from the Alexandria database"}, "values": {"unscreened_plasma_energy_of_free_electrons_eV": 5.6, "least_unscreened_plasma_energy_over_polarisations_eV": 4.43, "polarisation_of_plasmon_and_onset": "across c", "lowest_plasmon_eV": 21.87, "interband_onset_eV": null, "reflectance_percent": {"450 nm": 52, "550 nm": 62, "633 nm": 64, "650 nm": 65}, "permittivity_at_633_nm": {"ε1": -8.9, "ε2": 24}, "interband_ε2": {"0.5 eV": 106, "0.75 eV": 73, "1 eV": 58, "1.25 eV": 41, "1.5 eV": 28, "2 eV": 23, "3 eV": 14, "5 eV": 16}, "plasmonic_quality_−ε1/ε2_at_633_nm": 0.37, "colour_CIELAB": {"L*": 83, "a*": 0, "b*": 8, "C*": 9}, "sunlight_absorbed_by_an_opaque_piece_percent": 33, "daylight_through_a_10_nm_film_percent": 21, "width_of_hyperbolic_range_eV": 0.0, "absorption_of_a_small_sphere_in_water_um2_per_um3": {"400 to 700 nm": 15, "700 to 1350 nm": 3.5}, "mean_interband_ε2_from_800_to_2500_nm": 58}, "ground_state": {"method": "r²SCAN", "program": "dft", "energy_above_hull_meV_per_atom": 95, "magnetic_order": "none"}, "notes_on_the_results": {"notes": ["The free electrons' plasma energy is 5.60 eV (6.1 across c and 4.4 along c). The plasmon is given for light polarised across c, where the crystal conducts best. That polarisation's ε₁ first rises through zero at 3.34 eV, but with an ε₂ of 13 that is too damped to count as a plasmon. The lowest zero that is sharp, or has little loss, is the plasmon at 21.87 eV.", "Up to 8 eV, the mean ε₂ of the transitions between bands has a local peak of 18 at 4.8 eV. For light polarised across c, the ε₂ of the transitions between bands is already over 1 at 0.3 eV, the lowest energy that is looked at, so no onset is given. A clear window, in which it stays under 1 just above the plasmon, is looked for only where the plasmon lies under 5 eV.", "At 633 nm, depending on the polarisation, it reflects 64% across c and 66% along c, a contrast of 3 points by the unrounded values.", "The absorption of a small sphere of it in water has no strong, clear peak between 0.5 and 5 eV, but rises to 33 μm² per μm³ by 5 eV. The sphere's plasmon needs ε₁ near −3.5 and a small ε₂.", "From 2.71 eV to 3.33 eV, ε₁ is negative for one polarisation and positive for another. But to count as hyperbolic it has to be larger in size than ε₂ in both, and no such range is 0.05 eV wide. Within that stretch it comes nearest at 3.01 eV, where ε is −2.4 + 14i across c and 2.4 + 14i along c."]}, "run_times": {"this_property": ["r²SCAN single point with independent-particle optics (6 atoms, 588 k-points, 147-point k-mesh for the optics, 106 bands, k·p interpolation between the k-points): 45 s on 4 vCPUs (AMD EPYC)."]}}